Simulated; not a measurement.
{"formula": "BeS", "space_group": "F-43m", "property": "relaxed structure and ground state", "method": {"name": "PBE0", "program": "dft", "in_general": "The crystal is relaxed with density functional theory in a plane-wave PAW code, using PBE0, a hybrid functional with a quarter of exact exchange, with spin. DFT starts from a learned potential's guess (PET-MAD or PET-OMat) where that lies near the starting structure, and from the starting structure too where the guess goes far. A few collinear magnetic orders are tried wherever a moment survives, and the relaxation keeps the starting symmetry unless such an order lowers it. All this is at 0 K, for perfectly ordered crystals, without zero-point energy, spin–orbit coupling, a Hubbard U or long-range dispersion forces. Here r²SCAN relaxes each crystal first and searches its magnetic orders. PBE0 then relaxes it again on a coarser k-mesh, and its energy is corrected to the usual mesh by the change that r²SCAN shows between the two. In HSE06, where we tested it, that leaves an error of about 2 meV per atom in an insulator, and up to 20 in a metal. Where both functionals give a crystal no moments and a gap of over 0.15 eV, and r²SCAN shows that the coarser mesh displaces its structure, that is corrected in the same way."}, "values": {"volume_Å3_per_atom": 14.3, "density_g_per_cm3": 2.38, "formation_energy_eV_per_atom": -1.198, "band_gap_eV": 4.78, "least_direct_gap_eV": 7.53, "magnetic_order": "none"}, "structure": {"cell": {"a": 4.855}, "sites": [["Be", "4a", 0, 0, 0], ["S", "4c", 0.25, 0.25, 0.25]], "relaxed_in": "PBE0", "starting_structure": "a measured one from the Crystallography Open Database", "before_relaxation": {"space_group": "F-43m", "cell": {"a": 4.85}, "sites": [["Be", "4a", 0, 0, 0], ["S", "4c", 0.25, 0.25, 0.25]]}}, "measured": ["Measured at an unlisted temperature: a = 4.850 Å (Wyckoff, Crystal Structures, volume 1, 1963; COD 9008836). That cell is probably in the old kX units, and so may be 0.2% too short. The relaxed volume is 0.3% larger."], "notes_on_the_results": {"notes": ["Relaxed BeS: space group F-43m, 2 atoms in the primitive cell, 14.30 Å³ per atom, 2.38 g/cm³", "Neighbours: Be has 4 S at 2.10 Å [BeS₄ tetrahedron]. S has 4 Be at 2.10 Å. The shortest Be–Be distance is 3.43 Å.", "Formation energy: −1.198 eV per atom, from hcp Be (space group P6_3/mmc) and orthorhombic S₈ (space group Fddd).", "Magnetism: no moments.", "r²SCAN had relaxed the crystal to 14.43 Å³ per atom.", "Band gap (PBE0): 4.78 eV, indirect, from Γ to X. The least direct gap is 7.53 eV, at a point near k = (0.09, 0.03, 0). On this structure r²SCAN's gap is 3.57 eV, and its least direct gap is 6.21 eV. Here k is in the reciprocal axes of the conventional cell."]}, "run_times": {"this_calculation": ["r²SCAN single point, 4 runs (2 atoms): from 1 s (7×7×7 k-mesh, spin-polarised) to 2 s (11×11×11 k-mesh) on 4 vCPUs (Intel Xeon), summing to 5 s.", "r²SCAN relaxation (2 atoms, 7×7×7 k-mesh, 2 steps): 2 s on 4 vCPUs (AMD EPYC).", "PBE0 relaxation (2 atoms, 5×5×5 k-mesh, 4 steps): 3 s on 16 vCPUs (Intel Xeon).", "r²SCAN single point with band energies, 4 runs (2 atoms, 7×7×7 k-mesh): from 1 s (bands at 73 k-points) to 1 s (bands at 11 k-points) on 4 vCPUs (Intel Xeon), summing to 4 s.", "PBE0 single point with band energies (2 atoms, 6×6×6 k-mesh, bands at 2 k-points): 8 s on 16 vCPUs (AMD EPYC).", "Together these used 3.7 vCPU-minutes."]}}